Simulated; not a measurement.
{"formula": "SrBi2Ta2O9", "space_group": "Cmc2_1", "property": "surface energy and band edges", "of": {"face": "(1 1 1)", "terminations": ["2 O, with 2 Sr at 0.24 Å beneath it as cut", "BiO2, with BiO at 0.22 Å beneath it as cut"]}, "method": {"name": "r²SCAN on a slab", "program": "dft"}, "notes": ["The slab's two sides differ, so its energy and stress are their means, and any pair of numbers is in the order of the terminations.", "The slab is bare and stoichiometric. A learned potential (PET-OMat) chose its cut.", "The values leave out spin–orbit coupling."], "caution": "Some of these results are doubtful; see the notes after them.", "values": {"mean_surface_energy_J_per_m2": null, "ionisation_energy_eV": null, "electron_affinity_eV": null}, "structure": {"cell": {"a": 25.135, "b": 5.552, "c": 5.558}, "sites": [["Sr", "4a", 0, 0.2479, 0], ["Bi", "8b", 0.1999, 0.2819, 0.0868], ["Ta", "8b", 0.0833, 0.2521, 0.497], ["O", "4a", 0, 0.2068, 0.4828], ["O", "8b", 0.0675, 0.491, 0.7453], ["O", "8b", 0.0836, 0.0133, 0.2252], ["O", "8b", 0.1567, 0.3169, 0.4772], ["O", "8b", 0.2502, 0.0203, 0.2955]], "relaxed_in": "r²SCAN", "starting_structure": "a measured one from the Crystallography Open Database", "slab": {"atoms": 140, "thickness_A": 19.4, "surface_cell": {"a": 7.86, "b": 12.87, "gamma": 98.8}}}, "ground_state": {"method": "r²SCAN", "program": "dft", "energy_above_hull_meV_per_atom": 0, "magnetic_order": "none"}, "notes_on_the_results": {"notes": ["As cut, the slab has an electric field inside, from a polar cut or from charge that passes between its sides, and it wasn't relaxed. Another termination of this face needn't have one. Such a field tilts a slab's levels, and makes its energy depend on its thickness. So its figures are unreliable, and none is given as a value.", "The cut breaks 8.0 Bi–O (2.16 to 2.65 Å), 8.0 Sr–O (2.53 to 3.03 Å) and 4.0 Ta–O (2.01 to 2.04 Å) bonds per nm², for the two new faces together.", "The remaining notes are on the crystal's structure and ground state.", "Without spin–orbit coupling, a wide gap in r²SCAN of an oxide of Bi is typically within about 10% of the measured edge of absorption."], "on_the_method": {"known_error": "None applies, since it gives no value."}}, "run_times": {"this_property": ["The learned potential PET-OMat, first guess at the structure, which DFT may not use (28 atoms): 12 s on 4 vCPUs (AMD EPYC).", "The learned potential PET-OMat, screening and relaxations of candidate slabs, 5 runs: from 1.7 min (at most 128 atoms, 1 face) to 11 min (at most 128 atoms, 13 faces) on 16 vCPUs (AMD EPYC), summing to 24 min.", "r²SCAN relaxation in a fixed cell, 6 runs (cell with vacuum): from 48 s (28 atoms, 9 k-points, 8 steps) to 16 min (84 atoms, 6 k-points, 13 steps) on 16 vCPUs, summing to 48 min.", "r²SCAN single point, 7 runs (cell with vacuum): from 34 s (56 atoms, 16 k-points) to 9.6 min (140 atoms, 6 k-points) on 16 vCPUs, summing to 23 min.", "r²SCAN single point, 8 runs: from 40 s (28 atoms, 40 k-points) to 1.9 min (56 atoms, 3 k-points, cell with vacuum) on 4 vCPUs (Intel Xeon), summing to 8.8 min.", "r²SCAN single point with band energies, 3 runs (cell with vacuum): from 3.5 min (56 atoms, 16 k-points, bands at 28 k-points) to 10 min (84 atoms, 8 k-points, bands at 18 k-points) on 16 vCPUs, summing to 19 min.", "r²SCAN single point with band energies (28 atoms, 36 k-points, bands at 1 k-point): 37 s on 4 vCPUs (Intel Xeon).", "HSE06 single point, 4 runs: from 96 s (28 atoms, 36 k-points) to 47 min (56 atoms, 3 k-points, cell with vacuum) on 16 vCPUs, summing to 67 min.", "Together these used 49 vCPU-hours.", "These runs were for 5 cuts of its faces together."]}}